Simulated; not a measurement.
{"material": "amorphous Dy₀.₆Hf₀.₄O₁.₇ on SiGe₃", "family": "amorphous insulators on silicon, germanium and other cubic channels", "design": {"channel": "SiGe3", "host": "Dy", "guest": "Hf", "share": 0.4, "nitrogen": 0}, "what": "one cell of amorphous Dy₀.₆Hf₀.₄O₁.₇", "formula": "Dy22Hf15O63", "method": "Quenched from the melt with the learned potential PET-MAD, which also gave the vibrations, and relaxed with its cell in r²SCAN (our DFT code). The gap with vibrations is from one snapshot, so its difference from the gap at rest is noisy. A gap is at Γ. It passes over one filled level for every 20 anions, and up to as many empty ones that are spread over fewer than ten atoms. The optical permittivity is from r²SCAN in VASP.", "check_against_measurements": {"summary": "This method failed its check, against internal photoemission from one group on 12 channels and photoemission from seven groups on silicon. Between channels, a change in the insulator's conduction edge over the channel's valence edge was 0.68 eV off (root mean square), where 0.5 was allowed and predicting no change gives 0.70. A change of insulator was 0.69 eV off for electrons, against 0.64, and 0.87 for holes, against 0.92. Without silica, both were about twice as far off as predicting no change. Against internal photoemission, the conduction edges of insulators other than silica lay 0.5 eV too low on silicon, on average, and 0.5 eV too high on germanium. Barriers for holes were 0.7 eV too high on average, and Al₂O₃'s and HfO₂'s on silicon 0.9 to 2.3 eV too high. Nine of the alloy channels weren't compared, SiGe among them. The channel's gap, which the barrier for electrons subtracts, is unchecked, as are the density, the permittivity and the bonds.", "properties": {}}, "known_limit": "Where our DFT code holds a lanthanide's 4f shell in the core, it uses pslibrary's PAW files with an added f projector. That projector was set by agreement with VASP, so a repeat in VASP isn't wholly independent.", "caveats": ["The learned potential treated Dy as Y. DFT has Dy with its 4f shell in the core, so the edges leave out any 4f levels.", "By our own rule, a cell is partly crystallised if its cations' strongest Bragg peak is over half a perfect crystal's. Glassy ones have 0.15 to 0.4 of it, and some lie between.", "The hybrid's gaps of these glasses can miss those of real films by about 2 eV either way. Silica's is 9.9 eV against a measured 8.9 (Afanas'ev and Stesmans, 2000)."], "quench_ps": 13.8, "partly_crystallised": false, "density_g_cm3": 8.298, "optical_permittivity_zz": 3.777, "gap_ev": {"r2scan": 4.398, "hse06": 5.423, "dielectric_dependent_pbe0": 6.299, "dielectric_dependent_pbe0_with_vibrations": 6.078}, "cations": {"Dy": {"anions_around": 6.318, "median_bond_angstrom": 2.287}, "Hf": {"anions_around": 6.2, "median_bond_angstrom": 2.097}}, "largest_force_left_ev_angstrom": 0.02, "structure_from_learned_potential": {"lattice_angstrom": [[11.366, 0.0, 0.0], [0.0, 11.366, 0.0], [0.0, 0.0, 11.366]], "sites_fractional": [["Hf", 0.138, 0.8175, 0.861], ["Hf", 0.2785, 0.5873, 0.9721], ["O", 0.297, 0.8928, 0.839], ["Dy", 0.0107, 0.2628, 0.6398], ["Dy", 0.0274, 0.0445, 0.4262], ["O", 0.9375, 0.6696, 0.0864], ["Hf", 0.9398, 0.9309, 0.6866], ["Dy", 0.0341, 0.0661, 0.1002], ["O", 0.6801, 0.1122, 0.2664], ["O", 0.5722, 0.0429, 0.7932], ["Hf", 0.5025, 0.4607, 0.2088], ["O", 0.2294, 0.0948, 0.057], ["O", 0.9656, 0.7755, 0.7854], ["Dy", 0.2724, 0.0054, 0.2629], ["O", 0.8924, 0.1895, 0.3314], ["O", 0.5588, 0.6309, 0.2143], ["O", 0.1528, 0.4666, 0.4347], ["Hf", 0.2491, 0.5289, 0.2977], ["O", 0.4382, 0.9422, 0.1733], ["O", 0.8475, 0.0973, 0.0832], ["Dy", 0.4269, 0.7532, 0.1437], ["Dy", 0.5921, 0.4259, 0.5971], ["O", 0.131, 0.2108, 0.4913], ["O", 0.6095, 0.4715, 0.9628], ["O", 0.8111, 0.9574, 0.8081], ["O", 0.244, 0.7528, 0.5913], ["O", 0.2175, 0.7514, 0.0276], ["O", 0.3883, 0.4677, 0.9016], ["Dy", 0.5107, 0.1248, 0.1962], ["O", 0.4408, 0.6869, 0.9578], ["Hf", 0.1745, 0.7851, 0.4372], ["O", 0.1527, 0.3735, 0.728], ["Dy", 0.3083, 0.2813, 0.4284], ["O", 0.4071, 0.4433, 0.3507], ["Dy", 0.6362, 0.8903, 0.6917], ["Dy", 0.7868, 0.9451, 0.2146], ["Hf", 0.5332, 0.156, 0.6561], ["Hf", 0.9882, 0.4946, 0.1169], ["O", 0.4487, 0.3142, 0.1201], ["Dy", 0.8029, 0.2683, 0.1716], ["O", 0.5366, 0.299, 0.7758], ["O", 0.8036, 0.8194, 0.6062], ["Hf", 0.0762, 0.771, 0.145], ["Dy", 0.341, 0.353, 0.7461], ["Dy", 0.2973, 0.9344, 0.6455], ["Dy", 0.842, 0.7753, 0.9435], ["O", 0.1326, 0.4644, 0.9847], ["O", 0.9333, 0.4707, 0.2866], ["O", 0.3477, 0.5546, 0.1399], ["O", 0.3858, 0.1423, 0.3352], ["O", 0.1149, 0.1141, 0.268], ["O", 0.2108, 0.8222, 0.2545], ["O", 0.8341, 0.4343, 0.0598], ["O", 0.9228, 0.0929, 0.599], ["O", 0.589, 0.577, 0.479], ["O", 0.7072, 0.2626, 0.9584], ["O", 0.0206, 0.2974, 0.1248], ["Hf", 0.9877, 0.5256, 0.4728], ["Dy", 0.424, 0.6671, 0.5485], ["O", 0.2227, 0.3521, 0.2493], ["O", 0.0334, 0.8795, 0.9948], ["Hf", 0.0514, 0.4973, 0.8074], ["O", 0.6108, 0.0308, 0.5577], ["O", 0.4268, 0.3056, 0.5753], ["O", 0.3625, 0.1102, 0.7023], ["O", 0.9853, 0.9117, 0.2189], ["Hf", 0.8753, 0.7917, 0.4412], ["O", 0.124, 0.5956, 0.1911], ["O", 0.8395, 0.9634, 0.4065], ["O", 0.83, 0.6155, 0.4911], ["O", 0.7001, 0.4941, 0.7459], ["O", 0.8924, 0.5678, 0.8711], ["O", 0.0261, 0.6932, 0.3906], ["O", 0.9344, 0.3635, 0.5035], ["O", 0.4588, 0.5433, 0.6971], ["O", 0.9273, 0.3506, 0.804], ["O", 0.0207, 0.8721, 0.5242], ["O", 0.6666, 0.2555, 0.5738], ["Dy", 0.7129, 0.583, 0.3305], ["Dy", 0.712, 0.0597, 0.9397], ["O", 0.2219, 0.9574, 0.4502], ["O", 0.6604, 0.3999, 0.2546], ["O", 0.3126, 0.6703, 0.3851], ["O", 0.3445, 0.2481, 0.9106], ["Dy", 0.8244, 0.6397, 0.6934], ["O", 0.469, 0.829, 0.628], ["Dy", 0.3718, 0.057, 0.906], ["Dy", 0.2282, 0.2918, 0.0685], ["Hf", 0.5233, 0.3047, 0.9523], ["Dy", 0.0453, 0.3009, 0.3289], ["O", 0.1716, 0.6367, 0.8319], ["O", 0.9999, 0.5576, 0.6478], ["O", 0.7243, 0.8901, 0.0405], ["O", 0.6739, 0.7194, 0.8167], ["Dy", 0.7503, 0.1299, 0.4577], ["O", 0.5298, 0.1259, 0.0047], ["O", 0.1043, 0.9566, 0.7427], ["Hf", 0.5448, 0.5912, 0.8493], ["Hf", 0.7845, 0.4142, 0.8908], ["O", 0.7737, 0.7635, 0.3008]]}, "structure_after_r2scan": {"lattice_angstrom": [[11.301, 0.217, 0.155], [0.217, 11.387, 0.142], [0.155, 0.142, 11.299]], "sites_fractional": [["Hf", 0.1389, 0.8167, 0.8562], ["Hf", 0.2686, 0.5838, 0.986], ["O", 0.2934, 0.898, 0.8341], ["Dy", 0.011, 0.2563, 0.6422], ["Dy", 0.0237, 0.0432, 0.4207], ["O", 0.9387, 0.6733, 0.088], ["Hf", 0.9358, 0.9278, 0.682], ["Dy", 0.0362, 0.0608, 0.0957], ["O", 0.681, 0.1148, 0.2651], ["O", 0.5663, 0.0419, 0.7963], ["Hf", 0.5123, 0.4599, 0.2082], ["O", 0.2326, 0.0889, 0.0545], ["O", 0.9664, 0.7753, 0.7851], ["Dy", 0.2738, 0.0037, 0.2592], ["O", 0.8921, 0.1906, 0.3321], ["O", 0.5635, 0.6308, 0.2141], ["O", 0.1578, 0.4584, 0.4384], ["Hf", 0.2523, 0.5259, 0.2979], ["O", 0.443, 0.9406, 0.1723], ["O", 0.8499, 0.0961, 0.08], ["Dy", 0.4236, 0.7524, 0.1434], ["Dy", 0.5952, 0.4262, 0.6016], ["O", 0.1294, 0.2037, 0.4893], ["O", 0.6055, 0.4735, 0.9702], ["O", 0.8056, 0.9554, 0.8055], ["O", 0.2429, 0.7572, 0.5948], ["O", 0.2166, 0.7542, 0.0228], ["O", 0.3883, 0.4693, 0.9088], ["Dy", 0.5108, 0.1211, 0.1959], ["O", 0.4349, 0.6884, 0.9585], ["Hf", 0.1758, 0.7839, 0.4378], ["O", 0.152, 0.3702, 0.7232], ["Dy", 0.3071, 0.2803, 0.4339], ["O", 0.4084, 0.4372, 0.3486], ["Dy", 0.6302, 0.8902, 0.6939], ["Dy", 0.7876, 0.9479, 0.2135], ["Hf", 0.5309, 0.1599, 0.6578], ["Hf", 0.9868, 0.4953, 0.1155], ["O", 0.4568, 0.3127, 0.1277], ["Dy", 0.8042, 0.2668, 0.1694], ["O", 0.5368, 0.3009, 0.7771], ["O", 0.8006, 0.8199, 0.6054], ["Hf", 0.0772, 0.7696, 0.1457], ["Dy", 0.3406, 0.3649, 0.7497], ["Dy", 0.295, 0.9408, 0.6408], ["Dy", 0.8395, 0.7756, 0.9424], ["O", 0.1316, 0.4552, 0.9822], ["O", 0.9404, 0.4781, 0.2888], ["O", 0.3579, 0.556, 0.144], ["O", 0.3799, 0.1388, 0.3349], ["O", 0.1138, 0.1163, 0.2608], ["O", 0.2194, 0.8169, 0.2476], ["O", 0.8324, 0.4393, 0.0639], ["O", 0.9178, 0.0922, 0.5936], ["O", 0.5914, 0.5775, 0.4791], ["O", 0.7088, 0.2653, 0.963], ["O", 0.0173, 0.299, 0.1265], ["Hf", 0.9917, 0.5249, 0.474], ["Dy", 0.4248, 0.6696, 0.5501], ["O", 0.2224, 0.3523, 0.2495], ["O", 0.0307, 0.8806, 0.9937], ["Hf", 0.0529, 0.4956, 0.8061], ["O", 0.6064, 0.0337, 0.5581], ["O", 0.4282, 0.3106, 0.5771], ["O", 0.3589, 0.1135, 0.7017], ["O", 0.9895, 0.9135, 0.2239], ["Hf", 0.8755, 0.7907, 0.438], ["O", 0.1366, 0.5897, 0.1701], ["O", 0.836, 0.9628, 0.4056], ["O", 0.8317, 0.6178, 0.4918], ["O", 0.6993, 0.4951, 0.7482], ["O", 0.8908, 0.5687, 0.8721], ["O", 0.0336, 0.6904, 0.3816], ["O", 0.9367, 0.3656, 0.508], ["O", 0.4556, 0.5446, 0.6996], ["O", 0.9297, 0.3502, 0.8085], ["O", 0.0183, 0.8668, 0.5193], ["O", 0.6691, 0.2539, 0.5786], ["Dy", 0.7173, 0.5842, 0.3288], ["Dy", 0.7119, 0.0629, 0.9385], ["O", 0.2192, 0.954, 0.4449], ["O", 0.6698, 0.4007, 0.2615], ["O", 0.3113, 0.6618, 0.3903], ["O", 0.3428, 0.2525, 0.9137], ["Dy", 0.8215, 0.6403, 0.6945], ["O", 0.4677, 0.8313, 0.624], ["Dy", 0.3742, 0.0589, 0.9016], ["Dy", 0.2213, 0.2843, 0.0733], ["Hf", 0.5196, 0.3077, 0.9551], ["Dy", 0.0442, 0.3003, 0.3306], ["O", 0.1708, 0.6327, 0.8358], ["O", 0.0025, 0.5619, 0.6471], ["O", 0.7237, 0.8965, 0.0418], ["O", 0.6702, 0.72, 0.8196], ["Dy", 0.7475, 0.1306, 0.456], ["O", 0.5291, 0.1277, 0.0028], ["O", 0.0998, 0.9568, 0.7337], ["Hf", 0.5391, 0.5925, 0.8524], ["Hf", 0.7844, 0.4171, 0.8959], ["O", 0.7765, 0.7656, 0.2989]]}, "run_times": ["r²SCAN and HSE06 on the channel's crystal in our DFT code (8 atoms): 227 s on 16 vCPUs (AMD EPYC).", "melt, quench and vibrations of the glass with PET-MAD, 6 runs (100 atoms): 856 to 1,541 s each on 4 vCPUs (AMD EPYC, Intel Xeon).", "r²SCAN relaxation of the glass in our DFT code, 6 runs (100 atoms): 119 to 404 s each on 16 vCPUs (AMD EPYC, Intel Xeon).", "levels of the glass in our DFT code, once with HSE06 and twice with dielectric-dependent PBE0, 6 runs (100 atoms): 365 to 754 s each on 16 vCPUs (AMD EPYC).", "melt and quench of the insulator on the channel with PET-MAD, 10 runs (220 atoms): 492 to 1,207 s each on 16 vCPUs (AMD EPYC, Intel Xeon).", "r²SCAN relaxation of the stack in our DFT code, 10 runs (220 atoms): 220 to 451 s each on 16 vCPUs (AMD EPYC)."]}